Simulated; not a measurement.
{"formula": "Ba2Cu5F14", "space_group": "C2/c", "property": "altermagnetism and spin splitting", "method": {"name": "r²SCAN+U (U = 3 eV on Cu)", "program": "dft", "known_error": "Its classing of a given order agreed with a second analysis for all 137 antiferromagnets in our tests, so it is as sure as the calculated order and structure."}, "notes": ["The remaining notes are on the crystal's structure and ground state.", "In our tests on five chlorides and bromides, the gap in r²SCAN with a U was up to 1.5 eV too narrow. We have tested no fluoride, whose gap may be several eV too narrow.", "r²SCAN+U can choose the wrong magnetic order, or give one to a crystal that really has none."], "values": {"is_altermagnet": false, "largest_spin_moment_within_a_sphere_μB": 0.8, "best_other_order_less_best_altermagnet_meV_per_magnetic_atom": -2.9}, "structure": {"cell": {"a": 18.14, "b": 6.646, "c": 10.312, "beta": 117.21}, "sites": [["Ba", "8f", 0.1633, 0.1138, 0.1307], ["Cu", "4e", 0, 0.1485, 0.25], ["Cu", "8f", 0.0352, 0.3591, 0.6401], ["Cu", "8f", 0.1744, 0.3824, 0.4912], ["F", "8f", 0.0307, 0.0735, 0.6403], ["F", "8f", 0.0354, 0.3517, 0.1291], ["F", "8f", 0.0771, 0.3735, 0.8859], ["F", "8f", 0.11, 0.1466, 0.3953], ["F", "8f", 0.1417, 0.3397, 0.6438], ["F", "8f", 0.2233, 0.3614, 0.3638], ["F", "8f", 0.25, 0.4191, 0.1049]], "relaxed_in": "r²SCAN+U (U = 3 eV on Cu)", "starting_structure": "a measured one from the Crystallography Open Database"}, "ground_state": {"method": "r²SCAN+U", "program": "dft", "energy_above_hull_meV_per_atom": 0, "magnetic_order": "antiferromagnetic"}, "notes_on_the_results": {"notes": ["In the calculated order, spins are parallel out to 3.07 Å, and opposed in all of the Cu2–Cu2 pairs at 3.18 Å and in all of the Cu3–Cu3 pairs at 3.19 Å. An element's sites are numbered as they come in the structure. The real crystal's pattern can be another.", "It isn't an altermagnet, since an inversion takes one spin's atoms to the other's, which makes the two spins' bands the same at every k-point. Of the orders that were searched, the best altermagnet lies 2.9 meV per Cu higher. That compares the best order of each sort on the structure and k-points of the search's rougher runs, and so leaves out what each gains by relaxing."]}}